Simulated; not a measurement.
{"title": "COF₂ breaking the last Si–N back bond of (*N)SiF₃, on amorphous Si₃N₄ with 4.3 F and 4.3 NH per nm² (after 2 HF), at site 1", "sort": "cleavage of the last back bond", "process": "chemical etching, by neutral molecules or atoms in a vacuum, with no ions, light or solvent", "equation": "(*N)SiF₃ + COF₂(g) → *N(COF) + SiF₄(g)", "notation": "A star marks an atom that is bound to the rest of the solid, a dot a dangling bond, and (g) one molecule or atom in the gas.", "surface": "amorphous Si₃N₄ with 4.3 F and 4.3 NH per nm². The surface had already been through (*N)₃SiF + HF(g) → (*N)₂SiF₂ + *NH. Then came (*N)₂SiF₂ + HF(g) → (*N)SiF₃ + *NH. Each earlier step gave the lowest such product that a search found, whatever its barrier. The values are those of this slab's site 1 alone, and a glass's other sites can differ widely, even with the same formula.", "molecules": ["COF₂, carbonyl fluoride"], "series": [{"series": "A molecule breaks one of a surface atom's bonds (the proton's relay: none; the surface: amorphous Si₃N₄ with 4.3 F and 4.3 NH per nm²; the site: 1; the bond: to *N (a back bond); the atom's end groups: F₃; the atom's bonds to the solid: 1; the earlier steps: 2 × HF)", "what_changes": "the etchant", "here": "COF₂"}, {"series": "A molecule breaks one of a surface atom's bonds (the etchant: COF₂; the proton's relay: none; the atom's end groups: F₃; the atom's bonds to the solid: 1; the earlier steps: 2 × HF; the kind of bond: one to the solid)", "what_changes": "the surface and its site", "here": "amorphous Si₃N₄ with 4.3 F and 4.3 NH per nm²; site 1; (*N)SiF₃; bond to *N (a back bond)"}, {"series": "A molecule breaks one of a surface atom's bonds (the etchant: COF₂; the proton's relay: none; the surface: amorphous Si₃N₄ with 4.3 F and 4.3 NH per nm²; the site: 1; the atom's end groups at first: F; the kind of bond: one to the solid; the earlier steps' gas: HF)", "what_changes": "the number of earlier steps on that atom", "here": "2, (*N)SiF₃, bond to *N (a back bond)"}], "method": {"slab": "The slab was cut from a glass that learned NEP potentials quenched from the melt, and that r²SCAN+rVV10 relaxed to zero stress. Its lower part is held, and the cut bonds there are capped with H. The learned PET-MAD-S 1.6 annealed both the glass and the slab's top, and r²SCAN+rVV10 then chose among several forms. For this record DFT relaxed all but the 39 held atoms of the slab's 99 (Si₃₁N₄₁H₂₀F₇), in a periodic cell of 10.73 by 10.87 Å at 87° (1.16 nm²) that is 25 Å high. The cell's sides and the held atoms' places were set beforehand, with our DFT code, another plane-wave PAW code.", "dft": "Plane-wave PAW DFT in VASP 6.6.1, with a cutoff of 500 eV, the Γ point alone, Gaussian smearing of 0.01 eV and a dipole correction. Each gas is one molecule in a box, at the same cutoff. The PAW datasets are VASP's C_GW_new, F_GW_new, H_GW, N_GW_new, O_GW_new and Si, whose projectors are applied in real space on slabs. Structures were converged on r²SCAN+rVV10's own forces, to 0.03 eV/Å unless a doubt says otherwise, by our optimiser, in which a learned potential only chooses the next point. Each energy is then a single point from a fresh start, with its total moment held at a whole number. Where a closed shell on a slab had orbitals that polarise easily, or a narrow gap, a start with opposed moments was tried too, and a triplet if that won, if the gap was narrow or, in r²SCAN+rVV10, if one atom had filled and empty levels close together. A molecule with a small gap was tried at other total moments. Other methods began from r²SCAN+rVV10's moments, and on a slab kept an open shell's total. The lowest state is given, and that search can miss a lower one. The values in HSE06-D3(BJ), rev-vdW-DF2 and RPBE are such single points on r²SCAN+rVV10's structures, and not those methods' own minima or saddles. RPBE has no dispersion term, so can put a state that dispersion binds, as it does a large adsorbed molecule, far too high. Short launches in RPBE start each run, seed its spins, and print the charges of r²SCAN+rVV10's orbitals, which they then hold still. Their energies and forces, of which VASP can warn, aren't used. HSE06's exact exchange is on VASP's coarser grid (PRECFOCK = Fast), which by an estimate puts about 1% of such cases off by 0.02 to 0.05 eV, or over 10% of a small value.", "search": "Paths were searched with the potential PET-MAD (PET-MAD-S 1.6, learned from r²SCAN without spin), with D3(BJ) added. From 1 choice of reacting atoms it relaxed 100 poses with the bonds half made, tried to climb from 6 of them to saddles, and drove the bonds from 10 other starts, and found 6 paths, repeats included. One of the lowest paths was then tried in DFT. Each saddle has a negative curvature in DFT, and was followed down on both sides. A lower path, or another reaction altogether, may exist. Any barrier between the gas and the path's start wasn't searched for in DFT. Beside those counts, a second search from 23 new starts, with another learned potential, offered DFT no further path. The lowest product was also sought by a second search, from new starts.", "zero_point_terms": "They are harmonic, from the vibrations of 11 atoms at and around the reacting bonds, with all the others held. DFT's are from central differences of 0.03 Å, which soften the turning of an X–H, so that a free H₂'s or HF's reads up to about 200i cm⁻¹. "}, "known_errors": ["Where 17 saddles from the same search were set against experiments, mostly for small molecules on silicon and metals, r²SCAN+rVV10's energy from the gas was off by 0.38 eV on average (70% of their mean size), and too low in 16. Against seven measured activation energies of eliminations from silanes, halodisilanes and germanes in the gas, r²SCAN+rVV10 with zero-point terms was off by 0.18 eV on average (8%), and missed our mark on the changes between like reactions (0.28 eV off, or about 100% of their mean size). On those molecules ωB97M-V (7%) and CCSD(T) (5%) met our marks. The highest step of one atom's removal didn't predict the measured activation energies of eight whole etches of Si and SiO₂, and missed our mark. Three of those, all by halogens or their atoms, had a stage for which no path to a stable product was found, and the other five were off by 0.8 eV on average (about 80%). These checks, and any counts of repeated searches, are from calculations in our DFT code, another code. The quickest 26 of 28 steps that were searched afresh in both codes had the same sort of outcome, though in one a search found only a part of the path. Their r²SCAN+rVV10 barriers and other energies differed by a mean 0.018 eV (under 2%), and by at most 0.05 eV but for two reaction energies (0.13 and 0.28 eV), whose searches probably found different products. The other 2 weren't compared.", "In a random 44 steps with a whole barrier, a harder search from another seed moved that by a mean 0.04 eV (3%), and lowered no highest saddle by over 0.05 eV, but in two it found only a barrier 0.3 or 0.5 eV (5 or 48%) higher. Of eight with a partial or stray path, it lowered one by 1.05 eV (75% of those barriers' mean). Of 11 with no barrier, it gave a saddle in one. ", "Energies are electronic ones, extrapolated to no smearing, with no zero-point, thermal or entropy terms and no spin–orbit coupling. They hold for this slab and coverage, and the slab's size wasn't varied for this case.", "A surface that earlier steps prepared may not be in its lowest form. "], "doubts": ["This is one patch of 1.2 nm² of one glass, whose sites differ from each other and from other patches'. Its top has tetrahedra that share an edge, which may be unusually reactive."], "reacting_bonds": {"mechanism_searched": "The reacting Si atom gains F, and the N atom from which it parts gains COF.", "site_and_mechanism": "directly", "bonds_to_form": ["Si71–F102", "N70–C100"], "bonds_to_break": ["F102–C100", "Si71–N70"]}, "outcome": "One saddle was found on the path.", "values": [{"quantity": "barrier", "definition": "The energy of the saddle less that of the adsorbed complex. The path itself starts 0.11 eV above the latter, and no barrier between those two was calculated.", "eV": {"r²SCAN+rVV10": 2.02, "HSE06-D3(BJ)": 2.32, "rev-vdW-DF2": 1.99, "RPBE": 2.54}, "agreement": "The slab's 3 methods with dispersion span 0.33 eV, or 16% of r²SCAN+rVV10's value.", "zero_point_term_to_add_eV": {"r²SCAN+rVV10": -0.02}}, {"quantity": "saddle's energy from the gas", "definition": "The energy of the saddle less that of the reactants apart. It's negative where the saddle lies below the gas's level.", "eV": {"r²SCAN+rVV10": 1.55, "HSE06-D3(BJ)": 1.91, "rev-vdW-DF2": 1.57, "RPBE": 2.54}, "agreement": "The slab's 3 methods with dispersion agree on the sign, and span 0.36 eV, or 23% of r²SCAN+rVV10's value. RPBE, without dispersion, has the same sign as r²SCAN+rVV10.", "zero_point_term_to_add_eV": {"r²SCAN+rVV10": -0.01}}, {"quantity": "reverse barrier", "definition": "The energy of the saddle less that of the path's end.", "eV": {"r²SCAN+rVV10": 2.92, "HSE06-D3(BJ)": 3.1, "rev-vdW-DF2": 2.84, "RPBE": 3.43}, "agreement": "The slab's 3 methods with dispersion span 0.26 eV, or 9% of r²SCAN+rVV10's value.", "zero_point_term_to_add_eV": {"r²SCAN+rVV10": -0.02}}, {"quantity": "adsorption energy", "definition": "The energy of the adsorbed complex less that of the reactants apart. It's negative where the gas binds, before it reacts. Only places near the reacting sites were searched.", "eV": {"r²SCAN+rVV10": -0.47, "HSE06-D3(BJ)": -0.41, "rev-vdW-DF2": -0.42, "RPBE": 0.0}, "agreement": "The slab's 3 methods with dispersion agree on the sign, and span 0.06 eV, or 13% of r²SCAN+rVV10's value.", "zero_point_term_to_add_eV": {"r²SCAN+rVV10": 0.02}}, {"quantity": "reaction energy", "definition": "The energy of the products apart less that of the reactants apart. It's negative where the step releases energy. The surface after was relaxed from this path's end, and may not be in its lowest form.", "eV": {"r²SCAN+rVV10": -0.93, "HSE06-D3(BJ)": -0.78, "rev-vdW-DF2": -0.94, "RPBE": -1.03}, "agreement": "The slab's 3 methods with dispersion agree on the sign, and span 0.16 eV, or 17% of r²SCAN+rVV10's value. RPBE, without dispersion, has the same sign as r²SCAN+rVV10.", "zero_point_term_to_add_eV": {"r²SCAN+rVV10": 0.0}}, {"quantity": "reaction energy to the lowest product found", "definition": "The same equation's energy, to the lowest product of a separate search over sites and conformers, which a learned potential proposed and DFT relaxed. No path to that product was calculated. This case's series take this value. Its route or site: directly. In it N70 is bonded to C100, Si69 and Si60; C100 is bonded to O101, F103 and N70.", "eV": {"r²SCAN+rVV10": -1.0, "HSE06-D3(BJ)": -0.87, "rev-vdW-DF2": -1.0, "RPBE": -1.08}, "agreement": "The slab's 3 methods with dispersion agree on the sign, and span 0.13 eV, or 13% of r²SCAN+rVV10's value. RPBE, without dispersion, has the same sign as r²SCAN+rVV10."}, {"quantity": "reaction energy before anything leaves", "definition": "The energy of the path's end less that of the reactants apart.", "eV": {"r²SCAN+rVV10": -1.36, "HSE06-D3(BJ)": -1.19, "rev-vdW-DF2": -1.27, "RPBE": -0.89}, "agreement": "The slab's 3 methods with dispersion agree on the sign, and span 0.17 eV, or 13% of r²SCAN+rVV10's value. RPBE, without dispersion, has the same sign as r²SCAN+rVV10.", "zero_point_term_to_add_eV": {"r²SCAN+rVV10": 0.01}}, {"quantity": "desorption energy of what leaves", "definition": "The energy of the products apart less that of the path's end. It includes the surface's relaxation afterwards, and no barrier to it was searched for.", "eV": {"r²SCAN+rVV10": 0.43, "HSE06-D3(BJ)": 0.41, "rev-vdW-DF2": 0.33, "RPBE": -0.14}, "agreement": "The slab's 3 methods with dispersion agree on the sign, and span 0.10 eV, or 23% of r²SCAN+rVV10's value. RPBE, without dispersion, has the opposite sign to r²SCAN+rVV10.", "zero_point_term_to_add_eV": {"r²SCAN+rVV10": -0.01}}], "rate_constants": {"about": "log₁₀ of rates in s⁻¹ over one saddle at one site, by harmonic transition-state theory. Each takes its method's energies, and r²SCAN+rVV10's quantum vibrations of the atoms that the zero-point terms cover, with those under 50 cm⁻¹ raised to that. The spread is that of the methods with dispersion. It isn't the whole error, since tunnelling, other paths, anharmonic motion and the other atoms' entropy are left out. None is given where a barrier is too low for the theory, or from a molecule that the method binds by under 3kT. They haven't been checked against measurements, and aren't rates of growth or etching.", "tables": [{"of": "From the gas over the saddle. It's for a free site and an ideal gas at 1 Torr, and holds while adsorbed molecules mostly desorb again. None is given where they would mostly fill the site.", "rates": [{"celsius": 25, "log10_per_second": {"r²SCAN+rVV10": -26.8, "HSE06-D3(BJ)": -32.7, "rev-vdW-DF2": -27.0, "RPBE": -43.4}, "spread_in_decades": 5.9}, {"celsius": 250, "log10_per_second": {"r²SCAN+rVV10": -15.3, "HSE06-D3(BJ)": -18.7, "rev-vdW-DF2": -15.5, "RPBE": -24.8}, "spread_in_decades": 3.4}, {"celsius": 600, "log10_per_second": {"r²SCAN+rVV10": -9.0, "HSE06-D3(BJ)": -11.1, "rev-vdW-DF2": -9.1, "RPBE": -14.7}, "spread_in_decades": 2.1}]}, {"of": "From the adsorbed complex over the saddle. The molecule can desorb instead, so this doesn't rank gases by how readily they react.", "rates": [{"celsius": 25, "log10_per_second": {"r²SCAN+rVV10": -23.5, "HSE06-D3(BJ)": -28.6, "rev-vdW-DF2": -23.0, "RPBE": null}, "spread_in_decades": 5.6}, {"celsius": 250, "log10_per_second": {"r²SCAN+rVV10": -9.2, "HSE06-D3(BJ)": -12.1, "rev-vdW-DF2": -8.9, "RPBE": null}, "spread_in_decades": 3.2}, {"celsius": 600, "log10_per_second": {"r²SCAN+rVV10": -1.6, "HSE06-D3(BJ)": -3.3, "rev-vdW-DF2": -1.4, "RPBE": null}, "spread_in_decades": 1.9}]}, {"of": "Backwards from the path's end over the saddle. The molecule can desorb instead, so this doesn't rank gases by how readily they react.", "rates": [{"celsius": 25, "log10_per_second": {"r²SCAN+rVV10": -38.5, "HSE06-D3(BJ)": -41.6, "rev-vdW-DF2": -37.2, "RPBE": null}, "spread_in_decades": 4.4}, {"celsius": 250, "log10_per_second": {"r²SCAN+rVV10": -17.7, "HSE06-D3(BJ)": -19.4, "rev-vdW-DF2": -16.9, "RPBE": null}, "spread_in_decades": 2.5}, {"celsius": 600, "log10_per_second": {"r²SCAN+rVV10": -6.5, "HSE06-D3(BJ)": -7.6, "rev-vdW-DF2": -6.1, "RPBE": null}, "spread_in_decades": 1.5}]}]}, "states": {"about": "All of these are r²SCAN+rVV10's, unless a key names another method. An atom's number is its place in the cell, and a bonded neighbour is any atom within about 1.3 times the sum of the covalent radii, which at a saddle can be a mere contact. Energies count from the surface before the step, with any arriving gas far away. An imaginary wavenumber is from DFT's curvature along a direction that the optimiser's model gave, so its size is roughly a lower limit. Stiff vibrations are the harmonic ones above 1300 cm⁻¹, of the atoms around the reacting bonds alone. A slab's gap and edges are those of the whole thin slab at its k-points, surface states and underside included, so they aren't the material's own. Where a molecule has no bound empty level, its LUMO is a state of its box. The dipole is the whole cell's, and is positive where its positive end is on top. Bader's charges are from VASP's smooth valence density, in basins that critic2 found, and in tests lay up to 0.23 e from those of our DFT code (about 6% of Si's, and 10% of H's). ", "in_order": [{"state": "the surface before the step", "is": "a minimum", "lengths_Å": {"Si71–N70": 1.67}, "bonded_neighbours_Å": {"N70": "Si71 1.67, Si69 1.72, Si60 1.77", "Si71": "F95 1.57, F98 1.58, F96 1.58, N70 1.67"}, "bader_charges_e": {"N70": -2.32, "Si71": 3.25}, "gap_eV": {"r²SCAN+rVV10": 4.21, "HSE06-D3(BJ)": 5.08}, "band_edges_from_the_vacuum_eV": {"r²SCAN+rVV10": {"highest_filled": -6.19, "lowest_empty": -1.97}, "HSE06-D3(BJ)": {"highest_filled": -6.86, "lowest_empty": -1.79}}, "dipole_e_Å": -0.58}, {"state": "the arriving gas", "is": "a molecule of COF₂", "lengths_Å": {"F102–C100": 1.32}, "stiff_vibrations_per_cm": [1967], "bonded_neighbours_Å": {"C100": "O101 1.17, F102 1.32, F103 1.32", "F102": "C100 1.32"}, "bader_charges_e": {"C100": 2.46, "F102": -0.65}, "homo_lumo_gap_eV": {"r²SCAN+rVV10": 7.49, "HSE06-D3(BJ)": 9.05}}, {"state": "the adsorbed complex", "is": "a minimum off the path, the lowest that was found with the gas whole, which may lie at another site", "energy_eV": -0.47, "lengths_Å": {"F102–C100": 1.31, "C100–F93": 2.67, "O101–H86": 2.27}, "stiff_vibrations_per_cm": [1936], "bonded_neighbours_Å": {"H86": "N54 1.02", "F93": "Si63 1.62", "C100": "O101 1.18, F102 1.31, F103 1.32", "O101": "C100 1.18", "F102": "C100 1.31"}, "bader_charges_e": {"H86": 0.5, "F93": -0.86, "C100": 2.47, "O101": -1.18, "F102": -0.65, "sum over the atoms from the gas": -0.01}, "gap_eV": {"r²SCAN+rVV10": 4.18, "HSE06-D3(BJ)": 5.07}, "dipole_e_Å": -0.43}, {"state": "the path's start", "is": "a minimum", "energy_eV": -0.35, "lengths_Å": {"Si71–F102": 4.39, "N70–C100": 3.65, "F102–C100": 1.31, "Si71–N70": 1.66}}, {"state": "the saddle", "is": "a saddle", "energy_eV": 1.55, "lengths_Å": {"Si71–F102": 1.98, "N70–C100": 1.84, "F102–C100": 1.49, "Si71–N70": 1.81}, "angles_deg": {"C100–F102–Si71": 98, "N70–Si71–F102": 78, "F102–C100–N70": 91, "Si71–N70–C100": 93}, "imaginary_wavenumber_per_cm": 284, "stiff_vibrations_per_cm": [1851], "bonded_neighbours_Å": {"N70": "Si69 1.79, Si71 1.81, Si60 1.92, C100 1.84", "Si71": "F95 1.58, F98 1.58, F96 1.60, F102 1.98, N70 1.81", "C100": "O101 1.18, F103 1.36, F102 1.49, N70 1.84", "F102": "C100 1.49, Si71 1.98"}, "bader_charges_e": {"N70": -2.01, "Si71": 3.25, "C100": 2.16, "F102": -0.66}, "gap_eV": {"r²SCAN+rVV10": 4.12, "HSE06-D3(BJ)": 5.04}, "dipole_e_Å": -0.83}, {"state": "the path's end", "is": "a minimum", "energy_eV": -1.36, "lengths_Å": {"Si71–F102": 1.55, "N70–C100": 1.36, "F102–C100": 3.98, "Si71–N70": 4.62}, "stiff_vibrations_per_cm": [1863], "bonded_neighbours_Å": {"N70": "C100 1.36, Si69 1.74, Si60 1.79", "Si71": "F102 1.55, F95 1.56, F98 1.57, F96 1.57", "C100": "O101 1.19, N70 1.36, F103 1.38", "F102": "Si71 1.55"}, "bader_charges_e": {"N70": -1.93, "Si71": 3.3, "C100": 2.17, "F102": -0.82}, "gap_eV": {"r²SCAN+rVV10": 4.26, "HSE06-D3(BJ)": 5.09}, "dipole_e_Å": -0.81}, {"state": "the surface after the step", "is": "a minimum", "lengths_Å": {"N70–C100": 1.36}, "stiff_vibrations_per_cm": [1883], "bonded_neighbours_Å": {"N70": "C100 1.36, Si69 1.74, Si60 1.79", "C100": "O101 1.19, N70 1.36, F103 1.38"}, "bader_charges_e": {"N70": -1.92, "C100": 2.16}, "gap_eV": {"r²SCAN+rVV10": 4.27, "HSE06-D3(BJ)": 5.09}, "band_edges_from_the_vacuum_eV": {"r²SCAN+rVV10": {"highest_filled": -6.7, "lowest_empty": -2.43}, "HSE06-D3(BJ)": {"highest_filled": -7.38, "lowest_empty": -2.29}}, "dipole_e_Å": -0.9}, {"state": "the leaving gas", "is": "a molecule of SiF₄", "lengths_Å": {"Si71–F102": 1.56}, "bonded_neighbours_Å": {"Si71": "F98 1.56, F96 1.56, F95 1.56, F102 1.56", "F102": "Si71 1.56"}, "bader_charges_e": {"Si71": 3.3, "F102": -0.82}, "homo_lumo_gap_eV": {"r²SCAN+rVV10": 10.5, "HSE06-D3(BJ)": 11.51}}]}, "structures": {"about": "Positions in Å of the reacting groups and the atoms that hold them, with the vacuum along +z. The minima and saddles are r²SCAN+rVV10's. The slab is periodic in its plane, so two bonded atoms may be printed a cell apart.", "the path's start": "Si60 4.49 10.63 12.25; Si69 2.21 9.27 12.91; N70 3.29 10.46 13.54; Si71 2.96 11.25 14.97; F95 3.05 10.32 16.25; F96 1.52 11.90 15.00; F98 3.98 12.43 15.20; C100 4.74 8.20 16.02; O101 4.12 7.67 15.17; F102 4.67 7.96 17.31; F103 5.63 9.16 15.84", "the saddle": "Si60 4.49 10.63 12.27; Si69 2.21 9.19 12.96; N70 3.36 10.29 13.79; Si71 2.59 11.24 15.12; F95 1.53 10.73 16.17; F96 1.55 12.16 14.32; F98 3.61 12.35 15.60; C100 4.36 9.29 14.97; O101 4.30 8.11 14.87; F102 3.68 9.93 16.12; F103 5.53 10.00 14.98", "the path's end": "Si60 4.53 10.64 12.21; Si69 2.18 9.31 12.91; N70 3.31 10.50 13.50; Si71 0.11 12.56 16.12; F95 -0.78 13.77 16.55; F96 -0.75 11.53 15.31; F98 1.26 13.06 15.18; C100 3.49 10.76 14.82; O101 2.78 10.57 15.76; F102 0.68 11.88 17.40; F103 4.72 11.34 15.01"}, "run_times": ["search for the lowest product with the learned potential PET-MAD and D3(BJ), 3 runs (97 to 103 atoms): 363 to 580 s each on 16 vCPUs (AMD EPYC, Intel Xeon).", "r²SCAN+rVV10 relaxation in VASP, with the learned potential PET-MAD choosing the steps, 2 runs (95 to 97 atoms): 328 to 342 s each on 16 vCPUs (AMD EPYC).", "r²SCAN+rVV10 single point in VASP, after a rough start in RPBE, 17 runs (95 to 103 atoms): 145 to 760 s each on 32 vCPUs (AMD EPYC, Intel Xeon).", "r²SCAN+rVV10 relaxation of a molecule in VASP, with the learned potential PET-MAD choosing the steps, 4 runs (2 to 5 atoms): 107 to 619 s each on 8 vCPUs (AMD EPYC, Intel Xeon).", "r²SCAN+rVV10 single point of a molecule in VASP, after a rough start in RPBE, 4 runs (2 to 5 atoms): 80 to 104 s each on 8 vCPUs (AMD EPYC, Intel Xeon).", "r²SCAN+rVV10 relaxation in VASP, with the learned potential PET-MAD choosing the steps, 12 runs (97 to 103 atoms): 194 to 605 s each on 32 vCPUs (AMD EPYC, Intel Xeon).", "relaxations with the learned potential PET-MAD and D3(BJ) (99 atoms): 523 s on 8 vCPUs (AMD EPYC).", "search for the step's paths with the learned potential PET-MAD and D3(BJ) (103 atoms): 4,414 s on 16 vCPUs (AMD EPYC).", "starts for a second search with the learned potential PET-MAD and D3(BJ) (103 atoms): 331 s on 8 vCPUs (Intel Xeon).", "searches for saddles and their ends with a learned potential, and not DFT (103 atoms): 98 s on one shared H100.", "r²SCAN+rVV10 search for saddles and their ends in VASP, with the learned potential PET-MAD choosing the steps (103 atoms): 4,616 s on 32 vCPUs (AMD EPYC).", "first guesses at the step's saddles with the learned potential PET-MAD and D3(BJ) (103 atoms): 747 s on 16 vCPUs (AMD EPYC).", "relaxations with a learned potential, and not DFT (98 atoms): 31 s on one shared H100.", "checks of the proposed structures with the learned potential PET-MAD and D3(BJ) (103 atoms): 79 s on 8 vCPUs (Intel Xeon).", "rev-vdW-DF2 single point in VASP, after a rough start in RPBE, 6 runs (98 to 103 atoms): 125 to 199 s each on 16 vCPUs (AMD EPYC, Intel Xeon).", "RPBE single point in VASP, after a rough start in RPBE, 6 runs (98 to 103 atoms): 106 to 141 s each on 16 vCPUs (AMD EPYC, Intel Xeon).", "HSE06-D3(BJ) single point in VASP, after a rough start in RPBE, 6 runs (98 to 103 atoms): 191 to 451 s each on 32 vCPUs (AMD EPYC, Intel Xeon).", "rev-vdW-DF2 single point of a molecule in VASP, after a rough start in RPBE, 2 runs (4 to 5 atoms): 32 to 43 s each on 8 vCPUs (AMD EPYC).", "RPBE single point of a molecule in VASP, after a rough start in RPBE, 2 runs (4 to 5 atoms): 15 to 26 s each on 8 vCPUs (AMD EPYC).", "HSE06-D3(BJ) single point of a molecule in VASP, after a rough start in RPBE, 2 runs (4 to 5 atoms): 27 to 36 s each on 8 vCPUs (AMD EPYC).", "r²SCAN+rVV10 force constants by finite differences in VASP, 5 runs (98 to 103 atoms): 1,325 to 6,010 s each on 32 vCPUs (AMD EPYC, Intel Xeon).", "r²SCAN+rVV10 force constants by finite differences in VASP, 2 runs (4 to 5 atoms): 555 to 644 s each on 8 vCPUs (AMD EPYC)."]}